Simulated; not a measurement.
{"formula": "Ba3Si6O12N2", "space_group": "P-3", "property": "lattice thermal conductivity", "of": {"temperature_K": 300}, "method": {"name": "the phonons' Boltzmann equation with three-phonon, four-phonon and isotope scattering, and wave-like tunnelling between branches, on forces from r²SCAN", "program": "The DFT code, phono3py 4.13 and FourPhonon 1.3, with our own scripts for the force constants", "known_error": "In our test of r²SCAN near 300 K on 44 crystals that are bonded in three dimensions, it lay typically 13% above single crystals' measured values and 50% above polycrystals', and one in ten was off by a factor of 2."}, "notes": ["The crystal is taken as perfectly ordered, and any mixing of its elements on one kind of site, as in a solid solution, would usually lower the conductivity, and greatly if their masses differ widely.", "The conductivity is a mean over directions, for the perfect lattice as it is at 0 K, whether or not that survives to this temperature.", "The force constants were fitted to the forces in 62 randomly displaced supercells, with Born charges found by perturbation theory with r²SCAN.", "The strongest bonds set the cubic forces' share, which says little of a loosely held atom.", "The carriers' medians are weighted by the heat that each mode carries, and that of the free path needn't be the product of the other two. These medians follow whichever modes still carry the heat, so more scattering can raise them.", "Branches are counted from the lowest at each wavevector.", "The phonons' mesh has 343 wavevectors, and a listed mode's share of the heat is that of all its equivalent wavevectors together. The modes nearest Γ also stand for the longer waves that the mesh misses, so their shares, and those of the lowest frequencies, depend on the mesh.", "Tunnelling between branches is in the conductivity, and is left out of the shares of the heat and of the medians.", "The grains' walls are taken to scatter every phonon. The values by axis within one grain have the bulk crystal's tunnelling.", "An element's sites are numbered in the order in which the structure lists them.", "Wavevectors q are in the reciprocal axes of the conventional cell.", "The remaining notes are on the crystal's structure and ground state.", "The gap in r²SCAN is typically 20 to 30% too narrow, by our tests."], "structure": {"cell": {"a": 7.521, "c": 6.487}, "sites": [["Ba", "1a", 0, 0, 0], ["Ba", "2d", "1/3", "2/3", 0.102], ["Si", "6g", 0.1713, 0.4068, 0.6103], ["O", "6g", 0.0154, 0.3178, 0.4101], ["O", "6g", 0.0615, 0.3607, 0.8283], ["N", "2d", "1/3", "2/3", 0.5647]], "relaxed_in": "r²SCAN", "starting_structure": "a calculated one from the Materials Project"}, "values": {"conductivity_W_per_m_K": 3.1, "conductivity_by_axis_W_per_m_K": {"a": 3.6, "b": 3.6, "c": 2.1}, "isotopically_pure_conductivity_W_per_m_K": 3.1, "conductivity_in_100_nm_grains_W_per_m_K": 2.4, "conductivity_by_axis_within_one_100_nm_grain_W_per_m_K": {"a": 2.9, "b": 2.9, "c": 1.4}, "frequency_below_which_heat_is_carried_in_100_nm_grains_cm-1": {"50%": 98, "90%": 477}, "percent_of_heat_by_the_lowest_three_branches_in_100_nm_grains": 42, "lattice_thermal_diffusivity_mm2_per_s": 1.6, "isochoric_heat_capacity_MJ_per_m3_K": 1.97, "heat_carriers": {"median_free_path_nm": 13, "median_speed_km_per_s": 2.4, "median_lifetime_ps": 7.0, "percent_of_heat_capacity_that_carries_half_the_heat": 1.3}, "frequency_below_which_heat_is_carried_cm-1": {"50%": 57, "90%": 458}, "percent_of_heat_by_frequency_cm-1": {"0 to 100": 62, "100 to 200": 12, "200 to 300": 6, "300 to 400": 6, "400 to 500": 8, "500 to 600": 2, "over 600": 4}, "percent_of_heat_by_branch": {"1": 20, "2": 17, "3": 17, "4": 2, "5": 2, "6": 2, "7 to 69": 39}, "modes_that_carry_the_most_heat": [{"branch": 3, "at": "q = (1/7, 0, 0)", "equivalent_wavevectors": 6, "frequency_cm-1": 45, "speed_km_per_s": 5.4, "lifetime_ps": 15, "percent_of_heat": 6.4}, {"branch": 1, "at": "q = (1/7, 0, 0)", "equivalent_wavevectors": 6, "frequency_cm-1": 20, "speed_km_per_s": 3.0, "lifetime_ps": 40, "percent_of_heat": 5.2}, {"branch": 3, "at": "q = (0, 0, 1/7)", "equivalent_wavevectors": 2, "frequency_cm-1": 39, "speed_km_per_s": 5.0, "lifetime_ps": 34, "percent_of_heat": 4.6}, {"branch": 2, "at": "q = (1/7, 0, 0)", "equivalent_wavevectors": 6, "frequency_cm-1": 28, "speed_km_per_s": 3.6, "lifetime_ps": 20, "percent_of_heat": 3.9}, {"branch": 1, "at": "q = (0, 1/7, 1/7)", "equivalent_wavevectors": 6, "frequency_cm-1": 35, "speed_km_per_s": 3.1, "lifetime_ps": 29, "percent_of_heat": 3.7}, {"branch": 2, "at": "q = (1/7, 0, 1/7)", "equivalent_wavevectors": 6, "frequency_cm-1": 34, "speed_km_per_s": 3.1, "lifetime_ps": 28, "percent_of_heat": 3.4}, {"branch": 2, "at": "q = (0, 1/7, 1/7)", "equivalent_wavevectors": 6, "frequency_cm-1": 38, "speed_km_per_s": 3.5, "lifetime_ps": 17, "percent_of_heat": 2.8}, {"branch": 3, "at": "q = (0, 1/7, 1/7)", "equivalent_wavevectors": 6, "frequency_cm-1": 52, "speed_km_per_s": 4.3, "lifetime_ps": 9.2, "percent_of_heat": 2.3}], "heat_capacity_weighted_anharmonic_linewidth_percent_of_frequency": 1.7, "cubic_forces_at_classical_thermal_displacements_percent_of_harmonic": 14, "four_phonon_percent_of_heat_carrying_phonons_scattering": 6, "tunnelling_percent_of_conductivity": 12}, "ground_state": {"method": "r²SCAN", "program": "dft", "energy_above_hull_meV_per_atom": 0, "magnetic_order": "none"}, "notes_on_the_results": {"notes": ["The conductivity would be 6% higher without four-phonon scattering, and unchanged in the relaxation-time approximation.", "Our own correction for the longest sound waves, which phono3py's mesh samples poorly, gives 13% of the conductivity.", "Tunnelling isn't calculated again for the mean values without four-phonon scattering, with one isotope of each element and in grains, but is held at 0.36 W/(m K).", "By the fitted force constants, the lowest optical mode at Γ is 71 cm⁻¹, moving the atoms mostly along c, with 94% of its kinetic energy on Ba (76% on Ba1 and 18% on Ba2); and the lowest mode of the waves that double the cell, at A, is 54 cm⁻¹, moving the atoms mostly perpendicular to c, with 95% of its kinetic energy on Ba (73% on Ba2 and 22% on Ba1).", "A separate calculation of its harmonic spectrum, by frozen waves, found no imaginary mode at its own wavevectors."]}, "run_times": {"this_property": ["Drawing of randomly displaced supercells: 3 s on 4 vCPUs (AMD EPYC).", "r²SCAN single point, 60 runs: from 6 s (69 atoms, 4 k-points) to 28 s (115 atoms, 2×2×2 k-mesh) on 16 vCPUs (AMD EPYC), summing to 12 min.", "r²SCAN single point, 6 runs (2 k-points): from 15 s to 29 s (both of those: 92 atoms) on 4 vCPUs (AMD EPYC), summing to 2.4 min.", "r²SCAN DFPT permittivity and Born charges with their ground state (23 atoms, 36 k-points, further k-points of its own for the field's response): 14 s on 16 vCPUs (AMD EPYC).", "phono3py and FourPhonon, phonon Boltzmann transport with three-phonon scattering and randomly sampled four-phonon processes, after a fit of force constants to given forces (23 atoms, 343 three-phonon q-points): 5.8 min on 16 vCPUs (AMD EPYC).", "Together these used 5.0 vCPU-hours."]}}